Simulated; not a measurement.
{"formula": "C2H2AgClN2S2", "space_group": "P2_12_12_1", "property": "electric field gradients and quadrupole couplings", "method": {"name": "r²SCAN+rVV10", "program": "dft", "known_error": "In our tests on 74 crystals, 83 quadrupole couplings of various elements lay typically 10% from the measured ones, and within 25% four times in five, though small ones can be far off."}, "notes": ["The gradients are for atoms at rest. Vzz is the tensor's principal value of largest size. A coupling is the size of eQVzz/h, for the isotope's tabulated quadrupole moment Q (Stone, IAEA, INDC(NDS)-0833, 2021). A site's number counts its element's sites in the structure's order.", "Our tests had no ²H, and no ¹⁴N in a molecule. Where water or a CH₃, NH₃ or NH₄ group turns, a measured coupling is an average, and can be far smaller.", "The remaining notes are on the crystal's structure and ground state.", "r²SCAN+rVV10 puts Cu's and Ag's filled d levels too high, so such a compound's gap is typically 0.6 to 1.1 eV too narrow, and can close."], "caution": "Some of these results are doubtful; see the notes after them.", "structure": {"cell": {"a": 3.854, "b": 8.415, "c": 18.493}, "sites": [["Ag", "4a", 0.035, 0.0306, 0.1881], ["C", "4a", 0.0315, 0.0264, 0.9415], ["C", "4a", 0.2266, 0.3537, 0.6482], ["N", "4a", 0.0465, 0.8799, 0.962], ["N", "4a", 0.099, 0.2855, 0.5887], ["H", "4a", 0.1313, 0.1227, 0.974], ["H", "4a", 0.0963, 0.1645, 0.58], ["S", "4a", 0.0775, 0.74, 0.2181], ["S", "4a", 0.1583, 0.5565, 0.6422], ["Cl", "4a", 0.0245, 0.4129, 0.9048]], "relaxed_in": "r²SCAN+rVV10", "starting_structure": "a measured one from the Crystallography Open Database"}, "values": {"sites": {"Ag": {"Vzz_1e21_V_per_m2": -3.63, "asymmetry": 0.71}, "C1": {"Vzz_1e21_V_per_m2": -2.95, "asymmetry": 0.11}, "C2": {"Vzz_1e21_V_per_m2": 1.4, "asymmetry": 0.91}, "N1": {"Vzz_1e21_V_per_m2": -9.59, "asymmetry": 0.53, "isotope": "14N", "quadrupole_coupling_size_MHz": 4.74, "highest_NQR_line_MHz": 4.18}, "N2": {"Vzz_1e21_V_per_m2": 6.14, "asymmetry": 0.97, "isotope": "14N", "quadrupole_coupling_size_MHz": 3.04, "highest_NQR_line_MHz": 3.02}, "H1": {"Vzz_1e21_V_per_m2": 2.82, "asymmetry": 0.05, "isotope": "2H", "quadrupole_coupling_size_MHz": 0.195, "highest_NQR_line_MHz": 0.149}, "H2": {"Vzz_1e21_V_per_m2": 2.81, "asymmetry": 0.2, "isotope": "2H", "quadrupole_coupling_size_MHz": 0.195, "highest_NQR_line_MHz": 0.156}, "S1": {"Vzz_1e21_V_per_m2": 19.7, "asymmetry": 0.22, "isotope": "33S", "quadrupole_coupling_size_MHz": 33.0, "highest_NQR_line_MHz": 16.6}, "S2": {"Vzz_1e21_V_per_m2": 16.9, "asymmetry": 0.55, "isotope": "33S", "quadrupole_coupling_size_MHz": 28.4, "highest_NQR_line_MHz": 14.9}, "Cl": {"Vzz_1e21_V_per_m2": -3.63, "asymmetry": 0.43, "Vzz_axis": "at 21° to the line to its nearest atom, an H", "isotope": "35Cl", "quadrupole_coupling_size_MHz": 7.16, "highest_NQR_line_MHz": 3.69}}}, "ground_state": {"method": "r²SCAN+rVV10", "program": "dft", "energy_above_hull_meV_per_atom": 237, "magnetic_order": "none"}, "notes_on_the_results": {"notes": ["By Löwdin's projections, Cl's p orbital along the axis of Vzz holds 1.90 electrons, and the two across it 1.88 each on average. These counts move charge from anions to cations, so they compare only between sites with like neighbours, and to about 0.03 electron. In our tests an imbalance of under 0.2 electron followed the gradient poorly.", "Where the asymmetry is near 1, Vzz's sign and axis say little."]}, "run_times": {"this_property": ["r²SCAN+rVV10 single point with electric field gradients (40 atoms, 60 k-points): 25 s on 16 vCPUs (AMD EPYC).", "r²SCAN+rVV10 single point (40 atoms, 60 k-points): 36 s on 16 vCPUs (AMD EPYC).", "Together these used 16 vCPU-minutes."]}}